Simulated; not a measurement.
{"formula": "BaB2S4", "space_group": "Cc", "property": "quasiparticle band gap", "method": {"name": "G₀W₀ from r²SCAN, without phonons or spin–orbit coupling, but for the values that name the coupling", "program": "dft", "known_error": "In our tests on 44 semiconductors without heavy atoms, none an oxide, G₀W₀ from r²SCAN missed the measured band gap by 0.15 eV on average, and was more often too wide."}, "notes": ["For the gap with spin–orbit coupling, each band edge is moved as the coupling moves it in r²SCAN.", "Excitons absorb light below this gap: by some tens of meV in a covalent semiconductor, by up to several tenths of an eV in an oxide, and by 1 to 4 eV where molecular ions or separate groups, such as NO₂⁻ or VO₄³⁻, hold them.", "The DFT code gives the quasiparticle levels, and our own scripts extrapolate them in plane waves and k-points and interpolate them onto a denser mesh of k-points.", "Coordinates of k are in the reciprocal axes of the conventional cell."], "values": {"band_gap_eV": 4.39, "gap_type": "indirect", "valence_top_at": "zone-boundary point k = (0, 1, 0)", "conduction_bottom_at": "near k = (0.44, 0, −0.46)", "least_direct_gap_eV": 4.48, "least_direct_gap_at": "near k = (0.43, 0, −0.51)", "numerical_error_eV": 0.06, "quasiparticle_weight_at_valence_top": 0.78, "quasiparticle_weight_at_conduction_bottom": 0.81, "gap_between_the_same_states_in_r²SCAN_eV": 3.03, "gap_between_the_same_states_with_bare_exchange_eV": 9.8, "band_gap_with_spin_orbit_eV": 4.39, "least_direct_gap_with_spin_orbit_eV": 4.48}, "structure": {"cell": {"a": 6.744, "b": 15.818, "c": 6.059, "beta": 110.32}, "sites": [["Ba", "4a", 0, 0.1539, 0], ["B", "4a", 0.0714, 0.481, 0.9009], ["B", "4a", 0.312, 0.1331, 0.5866], ["S", "4a", 0.1202, 0.2154, 0.5373], ["S", "4a", 0.2484, 0.4875, 0.7144], ["S", "4a", 0.3165, 0.0497, 0.7935], ["S", "4a", 0.4771, 0.1351, 0.4037]], "relaxed_in": "r²SCAN", "starting_structure": "a measured one from the Crystallography Open Database"}, "ground_state": {"method": "r²SCAN", "program": "dft", "energy_above_hull_meV_per_atom": 0, "band_gap_eV": 3.03, "magnetic_order": "none"}, "notes_on_the_results": {"notes": ["On 24 k-points, with the screening and the empty bands cut off at 100 eV, G₀W₀'s gap is an unconverged 4.20 eV. Extrapolating the mesh, from 12 and 24 points, changes that by 0.00 eV. Extrapolating the basis, by runs with harder PAW files and cutoffs of up to 260 eV on a coarser mesh, and by a remainder that is fitted to higher cutoffs in small cells, changes it by +0.19 eV. An edge lies between the mesh's points, where the correction is interpolated. The numerical error is about ±0.06 eV, mostly from the basis.", "Spin–orbit coupling changes r²SCAN's gap by under 0.02 eV."]}, "run_times": {"this_property": ["G₀W₀@r²SCAN quasiparticle energies with their ground state, 4 runs (14 atoms): from 20 s (3 k-points, 728 bands, 100 eV screening cutoff) to 93 s (3 k-points, 1,499 bands, 165 eV screening cutoff) on 4 vCPUs (AMD EPYC), summing to 3.5 min.", "G₀W₀@r²SCAN quasiparticle energies with their ground state, 2 runs (14 atoms): 48 s (24 k-points, 728 bands, 100 eV screening cutoff) and 90 s (3 k-points, 2,925 bands, 260 eV screening cutoff) on 16 vCPUs (AMD EPYC).", "r²SCAN single point with band energies, 2 runs (14 atoms, 36 k-points): 14 s (bands at 3 k-points) and 17 s (bands at 9 k-points) on 4 vCPUs (AMD EPYC).", "r²SCAN+SOC single point with band energies (14 atoms, 36 k-points, with a search for the band edges over many further k-points): 20 s on 16 vCPUs (AMD EPYC).", "Together these used 58 vCPU-minutes."]}}